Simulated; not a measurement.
{"formula": "Ba2Ca3Zn2", "space_group": "Cmmm", "property": "optical response and colour of a metal", "method": {"name": "r²SCAN", "program": "dft", "known_error": "In our tests on 21 metals, its reflectance near 633 nm missed the measured one by 4 percentage points in the median, but by 19 to 28 in copper, TiN and AuAl₂, and in an earlier test by 38 in VN."}, "notes": ["The spectrum is that of independent particles, without local fields or spin–orbit coupling. The free electrons' damping isn't calculated, but taken as 0.1 eV. The transitions between bands are smeared by 0.1 eV, and their lifetimes, which would smooth peaks and dips, are left out.", "A reflectance is a flat surface's at normal incidence, and the colour is that of its mirror reflection in daylight. They and ε are means over polarisations. The film is free-standing and has that mean ε, and the sunlight is AM1.5G. The sphere is far smaller than the wavelength, and a value for a range is a mean over photon energy.", "The lowest plasmon is taken as the first energy at which ε₁ rises through zero with an ε₂ under 2, or under 5 if that zero is sharp. The strongest peak of energy loss can lie far higher. Over 8 eV ε₁ often grazes zero, so the plasmon can be many eV wide, and another zero could have counted. Its energy hasn't been tested against measurement."], "values": {"unscreened_plasma_energy_of_free_electrons_eV": 3.05, "least_unscreened_plasma_energy_over_polarisations_eV": 2.65, "polarisation_of_plasmon_and_onset": "along c", "lowest_plasmon_eV": 8.52, "interband_onset_eV": null, "reflectance_percent": {"450 nm": 46, "550 nm": 60, "633 nm": 65, "650 nm": 66}, "permittivity_at_633_nm": {"ε1": -7.5, "ε2": 7.2}, "interband_ε2": {"0.5 eV": 45, "0.75 eV": 36, "1 eV": 41, "1.25 eV": 21, "1.5 eV": 14, "2 eV": 6.9, "3 eV": 4.8, "5 eV": 2.9}, "plasmonic_quality_−ε1/ε2_at_633_nm": 1.0, "colour_CIELAB": {"L*": 82, "a*": 0, "b*": 13, "C*": 13}, "sunlight_absorbed_by_an_opaque_piece_percent": 36, "daylight_through_a_10_nm_film_percent": 52, "width_of_hyperbolic_range_eV": 0.0, "absorption_of_a_small_sphere_in_water_um2_per_um3": {"400 to 700 nm": 44, "700 to 1350 nm": 6.2}, "mean_interband_ε2_from_800_to_2500_nm": 30}, "structure": {"cell": {"a": 3.932, "b": 34.049, "c": 3.891}, "sites": [["Ba", "4i", 0, 0.1903, 0], ["Ca", "2c", 0.5, 0, 0.5], ["Ca", "4i", 0, 0.0824, 0], ["Zn", "4j", 0, 0.3726, 0.5]], "relaxed_in": "r²SCAN", "starting_structure": "a calculated one from the Alexandria database"}, "ground_state": {"method": "r²SCAN", "program": "dft", "energy_above_hull_meV_per_atom": 35, "magnetic_order": "none"}, "notes_on_the_results": {"notes": ["The free electrons' plasma energy is 3.05 eV (3.2 along a, 2.6 along b and 3.3 along c). The plasmon is given for light polarised along c, where the crystal conducts best. With the transitions between bands, the lowest plasmon lies at 8.52 eV, where that polarisation's ε₁ rises through zero and ε₂, with the free electrons' part, is 0.49.", "For light polarised along c, the ε₂ of the transitions between bands is already over 1 at 0.3 eV, the lowest energy that is looked at, so no onset is given. A clear window, in which it stays under 1 just above the plasmon, is looked for only where the plasmon lies under 5 eV.", "At 633 nm, by axis, ε is −7.8 + 7.9i along a, −5.2 + 7.2i along b and −9.4 + 6.4i along c. Depending on the polarisation, it reflects 65% along a, 57% along b and 72% along c, a contrast of 15 points.", "The absorption of a small sphere of it in water has no strong, clear peak between 0.5 and 5 eV, but rises to 115 μm² per μm³ by 5 eV. The sphere's plasmon needs ε₁ near −3.5 and a small ε₂."]}, "run_times": {"this_property": ["r²SCAN single point with independent-particle optics (7 atoms, 252 k-points, 133 bands, k·p interpolation between the k-points): 2.2 min on 4 vCPUs (AMD EPYC)."]}}